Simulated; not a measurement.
{"formula": "Sr2Cu3AgSn4", "space_group": "P-4m2", "property": "Mössbauer parameters", "of": {"nucleus": "119Sn"}, "method": {"name": "r²SCAN", "program": "dft", "known_error": "In our tests its isomer shifts missed 27 measured ones by 0.12 mm/s on average, and its splittings were typically a quarter off, and too large for tin(II)."}, "notes": ["The parameters are for atoms at rest. Velocities are for the γ ray of 23.87 keV. The splitting has the sign of eQVzz, for the excited level's tabulated quadrupole moment Q of −132 mb (Stone, IAEA, INDC(NDS)-0833, 2021). A site's number counts its element's sites in the structure's order.", "The isomer shift is against CaSnO₃ or SnO₂, from the density at the nucleus by a straight line that is fitted to the measured shifts of 27 sites. How well it ranks similar crystals hasn't been tested.", "Spin–orbit coupling is left out, which can move the gradients at and beside Sn. In our tests it moved some heavy elements' by next to nothing, and Bi's in Bi₂Se₃ by over half."], "values": {"sites": {"Sn1": {"isomer_shift_mm_per_s": 2.07, "quadrupole_splitting_mm_per_s": 1.2, "Vzz_1e21_V_per_m2": -14.5, "asymmetry": 0, "Vzz_axis": "along c"}, "Sn2": {"isomer_shift_mm_per_s": 2.07, "quadrupole_splitting_mm_per_s": 1.23, "Vzz_1e21_V_per_m2": -14.8, "asymmetry": 0, "Vzz_axis": "along c"}, "Sn3": {"isomer_shift_mm_per_s": 1.87, "quadrupole_splitting_mm_per_s": -0.12, "Vzz_1e21_V_per_m2": 1.31, "asymmetry": 0.69, "Vzz_axis": "along c (towards a neighbouring Cu)"}}, "mean_isomer_shift_mm_per_s": 1.97}, "structure": {"cell": {"a": 4.573, "c": 10.933}, "sites": [["Sr", "2g", 0, 0.5, 0.2452], ["Cu", "1a", 0, 0, 0], ["Cu", "2g", 0, 0.5, 0.6293], ["Ag", "1b", 0.5, 0.5, 0], ["Sn", "1c", 0.5, 0.5, 0.5], ["Sn", "1d", 0, 0, 0.5], ["Sn", "2g", 0, 0.5, 0.8661]], "relaxed_in": "r²SCAN", "starting_structure": "a calculated one from the Alexandria database"}, "ground_state": {"method": "r²SCAN", "program": "dft", "energy_above_hull_meV_per_atom": 28, "magnetic_order": "none"}, "notes_on_the_results": {"notes": ["At Sn3, a coarser mesh of k-points changes the quadrupole splitting by 0.02 mm/s.", "By Löwdin's projections, Sn1's valence shell holds 1.48 s and 2.91 p electrons, of which the p orbital along the axis of Vzz holds 1.13 electrons, and the two across it 0.89 each on average; Sn2's valence shell holds 1.48 s and 2.91 p electrons, of which the p orbital along the axis of Vzz holds 1.14 electrons, and the two across it 0.89 each on average; Sn3's valence shell holds 1.44 s and 3.23 p electrons, of which the p orbital along the axis of Vzz holds 1.05 electrons, and the two across it 1.09 each on average. These counts move charge from anions to cations, so they compare only between sites with like neighbours, and to about 0.03 electron. In our tests such counts followed large changes of a gradient, but not always those of about 10%. In a few test crystals an s electron was worth about +3.6 mm/s of shift, and a p electron −0.4."]}, "run_times": {"this_property": ["r²SCAN single point with electric field gradients (10 atoms, 1,690 k-points): 32 s on 16 vCPUs (AMD EPYC).", "r²SCAN single point with electric field gradients (10 atoms, 784 k-points): 69 s on 4 vCPUs (AMD EPYC).", "r²SCAN single point (10 atoms, 384 k-points): 56 s on 4 vCPUs (Intel Xeon).", "Together these used 17 vCPU-minutes."]}}